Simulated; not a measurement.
{"formula": "Li3Ca3Bi2Sb", "space_group": "P-62m", "property": "refractive index and optical absorption", "method": {"name": "r²SCAN with spin–orbit coupling, by independent particles, with the shift that would give HSE06's gap without the coupling, and without excitons, local fields or phonons", "program": "dft", "known_error": "In our tests it missed 15 measured gaps of compounds of Tl, Pb or Bi by 0.4 eV on average, mostly too low, and eight refractive indices were 4% too high."}, "notes": ["Each transition is smeared by 0.1 eV, which limits how well an onset is placed.", "The remaining notes are on the crystal's structure and ground state.", "Without spin–orbit coupling, the gap in r²SCAN+rVV10 of a compound of Pb, Bi or Po can be far wider than the real one, as it is in PbTe and Bi₂Te₃.", "With spin–orbit coupling a gap in r²SCAN+rVV10 is usually too narrow, so it needn't be nearer the real one than the gap without."], "caution": "Some of these results are doubtful; see the notes after them.", "structure": {"cell": {"a": 7.634, "c": 4.594}, "sites": [["Li", "3f", 0.233, 0, 0], ["Ca", "3g", 0.5795, 0, 0.5], ["Bi", "2c", "1/3", "2/3", 0], ["Sb", "1b", 0, 0, 0.5]], "relaxed_in": "r²SCAN+rVV10", "starting_structure": "a calculated one from the Alexandria database"}, "values": {"refractive_index_at_long_wavelengths": 3.16, "electronic_permittivity": 10.0, "refractive_index_at_589_nm": 4.31, "refractive_index_at_589_nm_by_polarisation": {"across c": 4.61, "along c": 3.65}, "birefringence_at_long_wavelengths": 0.014, "birefringence_at_589_nm": 0.958, "abbe_number": null, "onset_of_direct_absorption_at_1_per_μm_eV": 1.14, "onset_above_band_gap_eV": 0.14, "onset_of_direct_absorption_at_10_per_μm_eV": 2.09, "direct_absorption_at_589_nm_per_μm": 11, "efficiency_of_an_ideal_solar_cell_0.5_μm_thick_by_direct_absorption_percent": 26.0}, "ground_state": {"method": "r²SCAN+rVV10", "program": "dft", "energy_above_hull_meV_per_atom": 11, "magnetic_order": "none"}, "notes_on_the_results": {"notes": ["Every transition is moved up by 0.15 eV, which without the coupling would make the least direct gap 1.40 eV, as in HSE06. The coupling narrows r²SCAN's least direct gap by 0.40 eV, to 0.85 eV, which the shift makes 1.00 eV. It narrows r²SCAN's band gap by 0.40 eV, and the same change turns the 1.40 eV in HSE06 into 1.00 eV.", "The absorption at 589 nm is rough: near that height above the edge, a sum on this k-mesh without the coupling is up to 30% off the converged absorption. The absorption that is given below without the coupling is the converged one.", "Some polarisation reaches 1 per μm at 1.02 eV, and at 1.88 eV all of them do, a spread of 0.87 eV. By axis, it is first reached at 1.88 eV across c and 1.02 eV along c.", "Up to 8 eV, the mean ε₂, smoothed by 0.1 eV, has a peak of 16 at 3.4 eV.", "Light of 589 nm lies above the direct gap, so the index there is the real part of a complex one, which we haven't tested and which can change fast with the wavelength. The mean index doesn't rise from 656 nm to 486, where it is 3.94 and 3.78, so it has no Abbe number.", "Sunlight (AM1.5G) offers 48.2 mA/cm² above the band gap of 1.00 eV, of which a film 500 nm thick on a mirror, with no reflection at its front, absorbs 40.0. With only the radiative loss of a perfect absorber with that gap, a film's efficiency would be 26.0%.", "Without the coupling, by the same functional and shift, absorption would reach 1 per μm at 1.52 eV, which is 0.12 eV above its band gap of 1.40 eV; the spread between polarisations would be 0.81 eV; at 589 nm the absorption would be 2.2 per μm and the index 3.96; a film's efficiency would be 27.3%."]}, "run_times": {"this_property": ["r²SCAN single point, 2 runs (9 atoms): 14 s (45 k-points) and 21 s (200 k-points) on 4 vCPUs (Intel Xeon).", "r²SCAN single point with band energies, 2 runs (9 atoms, 45 k-points): 8 s (bands at 3 k-points) and 21 s (bands at 47 k-points) on 4 vCPUs (Intel Xeon).", "HSE06 single point with band energies (9 atoms, 96 k-points, bands at 2 k-points): 45 s on 16 vCPUs (Intel Xeon).", "r²SCAN+SOC single point with band energies (9 atoms, 45 k-points, with a search for the band edges over many further k-points): 8 s on 16 vCPUs (Intel Xeon).", "r²SCAN+SOC single point with independent-particle optics (9 atoms, 200 k-points, 12,800-point k-mesh for the optics, 200 bands): 15 min on 16 vCPUs (Intel Xeon).", "r²SCAN single point with independent-particle optics (9 atoms, 200 k-points, 12,800-point k-mesh for the optics, 100 bands): 2.0 min on 16 vCPUs (Intel Xeon).", "r²SCAN single point with independent-particle optics (9 atoms, 96 k-points, 100 bands, k·p interpolation between the k-points): 82 s on 4 vCPUs (Intel Xeon).", "Together these used 5.0 vCPU-hours."]}}